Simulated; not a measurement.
{"formula": "CaPdAs", "space_group": "P-6m2", "property": "Bader charges", "method": {"name": "r²SCAN, with Bader's analysis of the density", "program": "our DFT code", "known_error": "In our tests on over 100 crystals, our DFT code's and VASP's mean charges of an element differed by 0.01 e in the median, and by about 0.3 e at most, in perchlorates, where our DFT code's match a calculation with all the electrons."}, "notes": ["A Bader charge is not an oxidation state: in a salt it's usually smaller, and in an alloy it also counts how the atoms share the space.", "Our own script averages the atoms' charges, and gives any maximum of the density on a bond between two like atoms of a non-metal or metalloid to those atoms.", "Electrons between the atoms, as in an electride, count as an atom's unless the density has a maximum there."], "structure": {"cell": {"a": 4.248, "c": 4.073}, "sites": [["Ca", "1a", 0, 0, 0], ["Pd", "1d", "1/3", "2/3", 0.5], ["As", "1f", "2/3", "1/3", 0.5]], "relaxed_in": "r²SCAN", "starting_structure": "a calculated one from the Alexandria database"}, "values": {"mean_charges_e": {"Ca": 1.46, "Pd": -0.66, "As": -0.8}, "mean_basin_volumes_Å3": {"Ca": 13.8, "Pd": 24.1, "As": 25.8}}, "ground_state": {"method": "r²SCAN", "program": "our DFT code", "energy_above_hull_meV_per_atom": 0, "magnetic_order": "none"}, "run_times": {"this_property": ["Our DFT code, r²SCAN single point with Bader charges (3 atoms, 16×16×16 k-mesh): 27 s on 4 vCPUs (Intel Xeon)."]}}